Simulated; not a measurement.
{"formula": "SbP2O6F2", "space_group": "P-3", "property": "band gap", "method": {"name": "HSE06, without phonons or spin–orbit coupling, but for the values that name the coupling", "program": "dft", "known_error": "We have no test on such magnets, and in our tests on 44 magnetic insulators of 3d metals HSE06 missed the measured gap by 0.7 eV on average."}, "notes": ["Whether the gap is direct is judged in the zone of the magnetic cell, which is twice as large as the crystal's primitive cell and folds its bands.", "That is with the moments along c, and is only an estimate, since a magnet's band edges may be other states in the two methods.", "The remaining notes are on the crystal's structure and ground state.", "r²SCAN+rVV10 can choose the wrong magnetic order, or give one to a crystal that really has none."], "caution": "The crystal's structure or ground state is in some doubt; see the notes after the results.", "values": {"band_gap_eV": 1.37, "gap_type": "indirect", "least_direct_gap_eV": 1.47, "band_gap_with_spin_orbit_eV": 1.37, "sizes_of_the_largest_moments_within_atomic_spheres_μB": {"Sb": 0.2}}, "structure": {"cell": {"a": 5.049, "c": 6.805}, "sites": [["Sb", "1a", 0, 0, 0], ["P", "2d", "1/3", "2/3", 0.2423], ["O", "6g", 0.0575, 0.3637, 0.1823], ["F", "2d", "1/3", "2/3", 0.4689]], "relaxed_in": "r²SCAN+rVV10", "starting_structure": "a calculated one from the Alexandria database"}, "ground_state": {"method": "r²SCAN+rVV10", "program": "dft", "energy_above_hull_meV_per_atom": 51, "band_gap_eV": 0.59, "band_gap_with_spin_orbit_eV": 0.59, "magnetic_order": "antiferromagnetic"}, "notes_on_the_results": {"notes": ["Spin–orbit coupling doesn't change the gap in r²SCAN+rVV10 on this structure, and so is taken not to change HSE06's.", "The remaining notes are on the crystal's structure and ground state.", "By the formula's charges, its Sb has a partly filled s shell, so in the real crystal those ions may split into two valences, and have no moments. In our tests the lowest forms of BaBiO₃, SrBiO₃ and BiO₂ had two Bi sites and no moments."]}, "run_times": {"this_property": ["HSE06 single point with band energies (22 atoms, 32 k-points, bands at 3 k-points, spin-polarised): 52 s on 16 vCPUs (AMD EPYC)."]}}